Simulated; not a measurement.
{"formula": "Cs2Li2NpTe4", "space_group": "C2/m", "property": "magnetic ground state among collinear orders", "method": {"name": "r²SCAN+rVV10", "program": "dft", "known_error": "On compounds of Ce, Yb and the actinides in our tests, it told rightly whether a magnet has a net moment or is an antiferromagnet in 29 of 41, and gave moments to 30 of 43 that have no magnetic order."}, "notes": ["The moments are spins alone, and a site's is that within a sphere whose radius is about 0.4 of its atom's shortest bond.", "A label such as Te1 counts that element's sites, in the structure's order.", "The values with spin–orbit coupling rest on a further run, with no atom moved and the spins started along c. All the others leave it out. A small change in an actinide's spin doesn't show that the coupling matters little.", "A partly filled 5f shell has several states in r²SCAN, and a calculation can end in one that is up to 0.1 eV per atom above the lowest, with another gap and another ranking of the magnetic orders.", "The moments on neptunium are the spins alone, without the orbital moment, which opposes the spin and is usually as large or larger. The real moments on neptunium, and their order, may be quite different, or they may vanish.", "The fillings of the 5f orbitals in these states weren't compared, so some of the difference between them may not be a coupling of the spins.", "With moments on an open 5f shell, the gap in r²SCAN+rVV10 was typically one to two thirds of HSE06's in our tests, both without spin–orbit coupling, which may narrow them."], "caution": "Some of these results are doubtful; see the notes after them.", "structure": {"cell": {"a": 16.715, "b": 4.6, "c": 8.731, "beta": 108.98}, "sites": [["Cs", "4i", 0.137, 0, 0.5639], ["Li", "4i", 0.3188, 0, 0.0142], ["Np", "2a", 0, 0, 0], ["Te", "4i", 0.1913, 0, 0.1639], ["Te", "4i", 0.4841, 0, 0.2264]], "relaxed_in": "r²SCAN+rVV10", "starting_structure": "a calculated one from the Alexandria database"}, "values": {"magnetic_order": "antiferromagnetic", "kind_of_order_is_decided_in_this_method": true, "net_moment_μB_per_formula_unit": 0.0, "site_moments_μB": {"Np": [3.3, -3.3], "Te1": [0.05, -0.05]}, "with_spin_orbit": {"sizes_of_spin_moments_μB": {"Np": 3.12}}, "without_it_on_the_same_k_points": {"sizes_of_spin_moments_μB": {"Np": 3.3}}, "list_of_orders": [{"order": "the ground state's order (spins opposed in all of the Np–Np pairs at 4.59 Å, all at 8.70 Å and half at 8.73 Å)", "energy_meV_per_magnetic_atom": -131}, {"order": "spins opposed in all of the Np–Np pairs at 4.59 Å, none at 8.70 Å and half at 8.73 Å", "energy_meV_per_magnetic_atom": -131}, {"order": "spins opposed in none of the Np–Np pairs at 4.59 Å, all at 8.70 Å and none at 8.73 Å", "energy_meV_per_magnetic_atom": -1.9}, {"order": "parallel spins", "energy_meV_per_magnetic_atom": 0}]}, "ground_state": {"method": "r²SCAN+rVV10", "program": "dft", "energy_above_hull_meV_per_atom": 0}, "notes_on_the_results": {"notes": ["By their coarse meshes of k-points, the list's energies can be several meV off.", "Spins are opposed in all of the Np–Np pairs at 4.60 Å. The spins form alternating (1 1 −1) layers, 4.1 Å apart.", "This is the lowest state found from six collinear starts. The list's distances and energies, per Np, are from rougher runs with fewer k-points, on the structure relaxed from parallel spins. With the two compared states relaxed and with the full k-points, this state lies 136 meV per Np below parallel spins. The list leaves out further states, from +0.4 up."]}}